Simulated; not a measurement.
{"formula": "Ti3VO8", "space_group": "C222", "property": "relaxed structure and formation energy", "method": {"name": "r²SCAN+U (U = 1.4 eV on Ti and 1 eV on V)", "program": "dft", "known_error": "On oxides and halides with a U in our tests, it missed measured formation enthalpies by 0.03 eV per atom and volumes by 1% on average. Its competing phases and elements may have used one too. Put on one zero, their energies agreed within 0.13 meV per atom in nine of ten, but about one magnetic run in fifty ended in another state."}, "notes": ["A learned potential took the relaxation's first steps, and DFT finished it. No distortion of lower symmetry was looked for, except any that an order of spins or orbitals brings, so the crystal may be unstable against one.", "The hull is built from a list of measured and predicted phases of these elements, in the same method. Most of those were relaxed by a learned potential and then loosely by DFT, which in a few left the potential's cell as it was.", "The energies of the metals with a U, and of O₂, F₂ and Cl₂, each have a shift that is fitted to measured formation enthalpies.", "A label such as Ti1 counts that element's sites, in the structure's order.", "The formation energy is relative to Ti's fitted energy, V's fitted energy and O₂'s fitted energy.", "In our tests on six oxides and oxyhalides of Ti or V with one d electron, the gap in r²SCAN with a U was 0.1 to 0.7 eV too narrow in three, but about 0.8 too wide in the three whose measured gaps are only 0.1 to 0.2 eV.", "r²SCAN+U can choose the wrong magnetic order, or give one to a crystal that really has none.", "A U can give moments to a compound with one d electron that really has none, as it does the metal SrVO₃, and VO₂, whose ions really pair."], "caution": "Some of these results are doubtful; see the notes after them.", "structure": {"cell": {"a": 5.329, "b": 9.01, "c": 5.727}, "sites": [["Ti", "2a", 0, 0, 0], ["Ti", "4k", 0.25, 0.25, 0.7541], ["V", "2d", 0, 0, 0.5], ["O", "4g", 0, 0.2217, 0], ["O", "4h", 0, 0.2113, 0.5], ["O", "8l", 0.2388, 0.0347, 0.7508]], "relaxed_in": "r²SCAN+U (U = 1.4 eV on Ti and 1 eV on V)", "before_relaxation": {"source": "a calculated one from the Alexandria database", "space_group": "C222", "cell": {"a": 5.38, "b": 9.088, "c": 5.781}, "sites": [["Ti", "2a", 0, 0, 0], ["Ti", "4k", 0.25, 0.25, 0.7556], ["V", "2d", 0, 0, 0.5], ["O", "4g", 0, 0.2226, 0], ["O", "4h", 0, 0.2124, 0.5], ["O", "8l", 0.2399, 0.0349, 0.753]]}}, "values": {"formation_energy_eV_per_atom": -2.984, "energy_above_hull_meV_per_atom": 107, "band_gap_eV": 1.26, "gap_is_direct": false, "least_direct_gap_eV": 1.34, "density_g_per_cm3": 3.9, "volume_Å3_per_atom": 11.46, "magnetic_order": "ferromagnetic", "kind_of_order_is_decided_in_this_method": false, "net_moment_μB_per_formula_unit": 1.0, "dimensions_of_bonding": 3, "is_polar": false, "nearest_neighbours_Å": {"V–O": 1.9, "Ti–O": 1.94}, "neighbours": {"Ti1": "6 O (4 at 1.94 and 2 at 2.00 Å) [TiO₆ octahedron, angles 81 to 99°]", "Ti2": "6 O (2 at 1.94, 2 at 1.96 and 2 at 2.00 Å) [TiO₆ octahedron, angles 78 to 101°]", "V": "6 O (2 at 1.90 and 4 at 1.94 Å) [VO₆ octahedron, angles 81 to 99°]", "O1": "3 Ti (2 at 1.96 and 1 at 2.00 Å)", "O2": "1 V at 1.90 Å and 2 Ti at 2.00 Å", "O3": "2 Ti at 1.94 Å and 1 V at 1.94 Å"}, "shortest_distances_of_other_pairs_Å": {"Ti–V": 2.86, "Ti–Ti": 2.97}, "lowest_mixture_of_other_formulas": [{"formula": "TiO2", "space_group": "I4_1/amd", "share_of_atoms": 0.75, "formation_energy_eV_per_atom": -3.301, "structure_is_from": "the Materials Project"}, {"formula": "VO2", "space_group": "Pbca", "share_of_atoms": 0.25, "formation_energy_eV_per_atom": -2.459, "structure_is_from": "the Materials Project"}], "energy_above_that_mixture_meV_per_atom": 107}, "notes_on_the_results": {"notes": ["The lowest orders that were compared lie within 1 meV per magnetic atom of each other, so in this method the crystal would order only below about 10 K, if at all, unless other pairs of spins couple more strongly.", "The TiO₂ in the mixture lies 8 meV per atom below its usual form, which is in space group P4_2/mnm (COD 9001681).", "Another structure of this formula, one from the Materials Project in space group P6_3mc, lies 15 meV per atom above the crystal.", "The magnetic order is undecided, since the lowest states are too close to rank with confidence.", "The gap depends on the order: in r²SCAN+U and on the same k-points, another state, with opposed spins and no net moment, has a gap that is 0.09 eV wider.", "Occupations of the d shells' natural orbitals, out of 1 for each spin, with U = 1.4 eV on Ti and 1 eV on V: Ti1, majority 0.30 × 2, 0.18 × 2, 0.16 and minority 0.30, 0.29, 0.18, 0.16 × 2; Ti2, majority 0.30, 0.29, 0.17, 0.16, 0.15 and minority 0.30, 0.28, 0.17, 0.15, 0.14; V, majority 0.96, 0.37, 0.30, 0.24, 0.21 and minority 0.32, 0.29, 0.19, 0.17, 0.12.", "The electrons with a U may settle in several states, and this is the lowest that a search found in this cell.", "The band gap is indirect, from a point near k = (0.5, 0, 0.5) to the zone-boundary point k = (0, 0, 0.5). Both edges of the gap belong to the majority spin. The least direct gap within one spin lies at a point near k = (0.42, 0, 0.5). Here k is in the reciprocal axes of the conventional cell."]}, "run_times": {"relaxation_and_ground_state": ["The learned potential PET-OMat, first guess at the structure, which DFT may not use (12 atoms): 8 s on 4 vCPUs (Intel Xeon).", "r²SCAN+U single point, 15 runs: from 6 s (12 atoms, 60 k-points, light settings) to 30 s (12 atoms, 288 k-points, spin-polarised) on 4 vCPUs, summing to 3.9 min.", "r²SCAN+U single point, 3 runs (24 atoms, spin-polarised): from 9 s (64 k-points, light settings) to 37 s (144 k-points) on 16 vCPUs, summing to 59 s.", "r²SCAN+U search for the lowest filling of the orbitals, 2 runs (12 atoms, 3×3×3 k-mesh, spin-polarised, light settings): 8 to 14 s each on 4 vCPUs (AMD EPYC).", "r²SCAN+U relaxation (12 atoms, 60 k-points, spin-polarised, 7 steps): 24 s on 4 vCPUs (AMD EPYC).", "r²SCAN+U single point with band energies, 2 runs (12 atoms, 288 k-points, spin-polarised): 12 s (bands at 22 k-points) and 14 s (bands at 76 k-points) on 16 vCPUs (AMD EPYC).", "r²SCAN+U single point with band energies (12 atoms, 288 k-points, bands at 6 k-points, spin-polarised): 21 s on 4 vCPUs (AMD EPYC).", "Together these used 43 vCPU-minutes."]}}